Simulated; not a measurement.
{"formula": "Na2Ni(SeO3)2", "space_group": "P-3", "property": "electric field gradients and quadrupole couplings", "method": {"name": "r²SCAN+U (U = 2.4 eV on Ni)", "program": "our DFT code", "known_error": "In our tests on 74 crystals, none a known magnet or with a U, 83 quadrupole couplings lay typically 10% from the measured ones, but small ones can be far off, and in four salts with nearly degenerate d orbitals Fe's Mössbauer splittings were mostly 1.6 to 3 times too large."}, "notes": ["The gradients are for atoms at rest. Vzz is the tensor's principal value of largest size. A coupling is the size of eQVzz/h, for the isotope's tabulated quadrupole moment Q (Stone, IAEA, INDC(NDS)-0833, 2021).", "The gradient at Ni is less sure than the known error says. In our repeats of gradients over 0.3 × 10²¹ V/m² that passed our other checks, our DFT code's and VASP's sizes differed by over a quarter at 17 of 48 sites of Ni and 12 of 44 of Ir, against 4% of all others.", "The gradients are those of the magnetic state, whose order, uneven filling of the orbitals or slight distortion can give a site a gradient or an asymmetry that the structure's symmetry forbids. Where it makes a site's atoms differ, the largest is given. An NQR line leaves out the hyperfine field of that order, which would split it.", "The remaining notes are on the crystal's structure and ground state.", "In our tests on oxides of divalent Mn or Ni, the gap in r²SCAN with a U was mostly too narrow, by up to 1.8 eV.", "r²SCAN+U can choose the wrong magnetic order, or give one to a crystal that really has none."], "structure": {"cell": {"a": 5.399, "c": 5.822}, "sites": [["Na", "2d", "1/3", "2/3", 0.4052], ["Ni", "1a", 0, 0, 0], ["Se", "2d", "1/3", "2/3", 0.9101], ["O", "6g", 0.1057, 0.3515, 0.7763]], "relaxed_in": "r²SCAN+U (U = 2.4 eV on Ni)", "starting_structure": "a calculated one from the Alexandria database"}, "values": {"sites": {"Na": {"Vzz_1e21_V_per_m2": -0.076, "asymmetry": 0.0, "Vzz_axis": "along c", "isotope": "23Na", "quadrupole_coupling_size_MHz": 0.191, "highest_NQR_line_MHz": 0.096}, "Ni": {"Vzz_1e21_V_per_m2": 0.39, "asymmetry": 0.07, "isotope": "61Ni", "quadrupole_coupling_size_MHz": 1.52, "highest_NQR_line_MHz": 0.763}, "Se": {"Vzz_1e21_V_per_m2": -35.7, "asymmetry": 0.0}, "O": {"Vzz_1e21_V_per_m2": 13.0, "asymmetry": 0.31, "isotope": "17O", "quadrupole_coupling_size_MHz": 8.05, "highest_NQR_line_MHz": 2.37}}}, "ground_state": {"method": "r²SCAN+U", "program": "our DFT code", "energy_above_hull_meV_per_atom": 59, "magnetic_order": "antiferromagnetic"}, "run_times": {"this_property": ["Our DFT code, r²SCAN+U single point with electric field gradients (22 atoms, 162 k-points, spin-polarised): 51 s on 16 vCPUs (Intel Xeon)."]}}